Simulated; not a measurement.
{"fragment": "SiH2F", "formula": "SiH2F", "face": "Mo₃Si(110)", "about": "Part of a network of reactions for the thermal atomic layer deposition of Mo3Si on itself. The slab was cut from the crystal at rev-vdW-DF2's lattice (a = 4.891 Å), and is 6.7 Å thick, with its lowest 44% of atoms held and Si outermost. In rev-vdW-DF2 it had the lowest surface energy of 15 endings of 5 low-index faces that aren't polar, each in its smallest cell, at chemical potentials midway between those of the film's equilibria with its two neighbouring solids. In rev-vdW-DF2's tests of this slab with Cl, CO and an adatom, a finer k-mesh than the energies' moved an energy of adsorption by up to 0.008 eV (0.5%), a wider cell (where the site was the same) by 0.005 eV (0.3%), and more held layers by 0.05 eV (3.1%), where the percentages are of those energies' mean size.", "method": "Plane-wave PAW DFT. rev-vdW-DF2 made the structures and vibrations, from starts that learned potentials proposed, and r²SCAN+rVV10, optB88-vdW and RPBE are single points on those structures. optB88-vdW is close kin to rev-vdW-DF2, so their agreement shows little, and RPBE has no dispersion, so it binds large fragments too weakly. A star marks what is adsorbed. Each fragment is alone in its cell on a clean face, where a film that grows is crowded and rough. Energies are electronic, with no zero-point energy unless they say so. The slab is Mo48Si24, with its lowest 32 atoms held, in a cell of 1.35 nm² by 22.5 Å, with a dipole correction. Its k-mesh is 2×2 shifted for structures and 3×3 shifted for energies, which are extrapolated from a Gaussian smearing of 0.2 eV. Each energy had a search for lower electronic states. rev-vdW-DF2's also tested for a magnet, and the other methods have spin only where it found one. Free molecules and solids were relaxed in rev-vdW-DF2 too, in cells and meshes of their own, and each method has one cutoff for them and the slab. Atoms count as bonded within 1.22 times the sum of their covalent radii plus 0.1 Å, and hollows of different stacking aren't told apart. Wavenumbers are with the slab held still, so by the reduced mass the stretch of a bond to one of its atoms is too low, by up to about half where that atom is much the lighter.", "search": "The learned potential PET-MAD relaxed 40 starts, which were made by docking it at random sites. It then tried 16 changes to the lowest. Another learned potential relaxed 96 more starts. DFT relaxed 5 of the proposed structures.", "known_errors": ["Against 9 binding energies of H, O and small molecules on Ru, Rh and Ir, derived from measurements, the mean absolute error was 0.33 eV (29% of the mean size) in rev-vdW-DF2, 0.49 (43%) in r²SCAN+rVV10, 0.33 (29%) in optB88-vdW and 0.29 (25%) in RPBE. In rev-vdW-DF2, all of them were too strong. RPBE's error is mostly that of NH₃ and two alkanes, which it binds too weakly or not at all. In rev-vdW-DF2, 7 differences between them of over 0.2 eV (0.61 on average) were 25% off, and 100% had the right sign. So rev-vdW-DF2 missed our pass mark (0.2 eV and 25%, with differences under 50% off and 85% right in sign). Trends between faces are barely tested. No measured case had a halogen, a precursor or a large ligand, or was on Mo or a compound.", "A random 75 early fragments were searched again, about three times as hard and from another seed. In rev-vdW-DF2 that found a state over 0.1 eV lower (3% of a mean formation energy) in 6 of them, by at most 0.8 eV. The larger ones among them had had about 50 to 65 starts on PET-MAD, where later ones have 112."], "formation_energy_eV": {"reaction": "HF(g) + SiH4(g) → SiH2F* + 1.5 H2(g)", "rev-vdW-DF2": -2.24, "r²SCAN+rVV10": -2.33, "optB88-vdW": -2.21, "RPBE": -1.66, "range": "0.67 eV, 32% of their mean size (0.12 eV without RPBE)", "signs": "agree"}, "in_rev-vdW-DF2": {"bonded": "Si to 2 Mo and 2 Si; H to 1 Mo", "bonds_to_the_slab_Å": {"Si2–Mo(s)": [2.52, 2.79], "Si2–Si(s)": [2.73, 2.8], "H4–Mo(s)": [1.83]}, "own_bonds_Å": {"F1–Si2": 1.64, "Si2–H3": 1.5, "Si2–H4": 1.71}, "bader_charge_e": -0.34, "bader_charges_e": {"F1": -0.86, "Si2": 1.71, "H3": -0.63, "H4": -0.55}, "work_function_eV": {"clean": 4.7, "with_it": 5.03}, "d_band_centre_of_the_bonded_atoms_when_clean_eV": -0.28, "largest_move_of_a_slab_atom_Å": 0.17, "wavenumbers_cm-1": "90 104 171 216 301 540 696 760 799 1187 1506 2086", "poses_and_their_eV_above_it_on_the_structures_mesh": [["Si to 2 Mo and 2 Si; H to 1 Mo", 0.0], ["Si to 2 Mo and 2 Si; H to 1 Mo (×2)", 0.02], ["Si to 3 Mo and 1 Si; H to 1 Mo", 0.2], ["Si to 1 Mo and 1 Si; H to 1 Mo", 0.3]], "structure_Å": "F1 0.00 0.00 2.75; Si2 -1.22 -0.33 1.71; H3 -2.32 -0.69 2.66; H4 -0.72 -1.93 1.41; Mo(s) -0.70 -2.05 -0.43; Mo(s) -1.49 0.91 -0.47; Si(s) -3.13 -1.22 -0.04; Si(s) 0.91 0.10 -0.05"}, "run_times": ["a search for a fragment's poses with the learned potential PET-MAD (76 atoms): 112 s on 16 vCPUs (AMD EPYC).", "relaxations with a learned potential, and not DFT (76 atoms): 13 s on one shared H100.", "rev-vdW-DF2 relaxation of a slab, 6 runs (72 to 76 atoms): 31 to 101 s each on 16 vCPUs (AMD EPYC).", "rev-vdW-DF2 single point on a slab, with a search for lower electronic states, 3 runs (72 to 76 atoms): 19 to 277 s each on 16 vCPUs (AMD EPYC).", "r²SCAN+rVV10 single point on a slab, with a search for lower electronic states, 2 runs (72 to 76 atoms): 95 to 174 s each on 16 vCPUs (AMD EPYC).", "optB88-vdW single point on a slab, with a search for lower electronic states, 2 runs (72 to 76 atoms): 30 to 60 s each on 16 vCPUs (AMD EPYC).", "RPBE single point on a slab, with a search for lower electronic states, 2 runs (72 to 76 atoms): 39 to 122 s each on 16 vCPUs (AMD EPYC, Intel Xeon).", "rev-vdW-DF2 force constants of an adsorbate by finite differences in the DFT code (76 atoms): 295 s on 16 vCPUs (AMD EPYC)."]}